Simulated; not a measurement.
{"formula": "RbF", "space_group": "Fm-3m", "property": "the elastic constants, and the bulk, shear and Young's moduli", "method": {"name": "small strains, starting from the crystal as relaxed in vdW-DF-cx", "program": "VASP 6.6.1", "run_in": "vdW-DF-cx", "as_run": ["VASP strained the relaxed crystal, in vdW-DF-cx."], "in_general": "The cell is strained slightly along each independent direction, its atoms are relaxed, and the elastic constants are read from the stresses, in the ground state's own method and magnetic order. The moduli are Hill's means for a dense polycrystal at 0 K. They say how a perfect crystal gives at first, and nothing of when it yields or breaks. Our DFT code, VASP or ABINIT gives the forces and stresses, and our own scripts fit the constants to them. Outside our DFT code they also relax the atoms, and they correct VASP's stress for its cutoff."}, "notes": ["VASP strained the relaxed crystal, in vdW-DF-cx."], "structure": {"cell": {"a": 5.655}, "sites": [["Rb", "4a", 0, 0, 0], ["F", "4b", 0.5, 0.5, 0.5]], "relaxed_in": "vdW-DF-cx", "starting_structure": "a measured one from the Crystallography Open Database"}, "values": {"bulk_modulus_in_GPa": 26, "shear_modulus_in_GPa": 14, "Young's_modulus_in_GPa": 36}, "notes_on_the_results": {"notes": ["Elastic constants in GPa (atoms relaxed under strains of about 1%): C₁₁ = 58.1, C₁₂ = 10.4, C₄₄ = 10.0.", "A polycrystal, by Hill's mean: bulk modulus 26.3 GPa, shear modulus 14.3 GPa, Young's modulus 36.3 GPa, Poisson's ratio 0.27."]}, "run_times": {"this_calculation": ["The learned potential PET-OMat, finite-difference Hessian to precondition DFT's relaxation, 2 runs (2 atoms): 1 s each on 4 vCPUs (AMD EPYC).", "VASP, vdW-DF-cx relaxation in a fixed cell for the elastic constants, 2 runs (2 atoms, 432 k-points, 1 step): 23 to 30 s each on 16 vCPUs.", "Together these used 14 vCPU-minutes."]}}